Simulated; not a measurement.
{"step": "SiHCl* → SiH* + Cl*", "face": "C49-TiSi₂(021)", "about": "Part of a network of reactions for the thermal atomic layer deposition of TiSi2 on itself. The slab was cut from the crystal at rev-vdW-DF2's lattice (a = 3.537, b = 13.585, c = 3.572 Å), and is 8.6 Å thick, with its lowest 56% of atoms held and Si outermost. In rev-vdW-DF2 it had the lowest surface energy, by only 0.1%, of 34 endings of 9 low-index faces that aren't polar, each in its smallest cell, at chemical potentials midway between those of the film's equilibria with its two neighbouring solids. In rev-vdW-DF2's tests of this slab with Cl, CO and an adatom, a finer k-mesh than the energies' moved an energy of adsorption by up to 0.010 eV (0.7%), a wider cell (where the site was the same) by 0.01 eV (0.8%), and more held layers by 0.04 eV (3.3%), where the percentages are of those energies' mean size. By rev-vdW-DF2's static energies this ending would take up more Si even at the film's Si-poor limit, so a lone fragment here binds to a face that would probably be partly covered. The solid TiSi2 of a cycle's reactions is the usual form, against which this one's static energy is -0.015 eV an atom in rev-vdW-DF2. The film is taken to be this form of the crystal, though it may grow in another, or be amorphous.", "method": "Plane-wave PAW DFT in our DFT code. rev-vdW-DF2 made the structures and vibrations, from starts that learned potentials proposed, and r²SCAN+rVV10, optB88-vdW and RPBE are single points on those structures. optB88-vdW is close kin to rev-vdW-DF2, so their agreement shows little, and RPBE has no dispersion, so it binds large fragments too weakly. A star marks what is adsorbed. Each fragment is alone in its cell on a clean face, where a film that grows is crowded and rough. Energies are electronic, with no zero-point energy unless they say so. The slab is Ti30Si60, with its lowest 50 atoms held, in a cell of 1.36 nm² by 25 Å, with a dipole correction. Its k-mesh is 2×2 shifted for structures and 3×3 for energies, which are extrapolated from a Gaussian smearing of 0.2 eV. Each energy had a search for lower electronic states. rev-vdW-DF2's also tested for a magnet, and the other methods have spin only where it found one. Wavenumbers are with the slab held still, so by the reduced mass the stretch of a bond to one of its atoms is too low, by up to about half where that atom is much the lighter. Reactants and products are each at their lowest found, and apart, from runs that aren't among those timed here. Atoms count as bonded within 1.22 times the sum of their covalent radii plus 0.1 Å, and hollows of different stacking aren't told apart.", "search": "The learned potential PET-MAD began 18 scans and 40 guesses with the bonds half made, and refined the lowest, which it also tried at 24 other places. Another learned potential climbed from 32 copies of the lowest tops. DFT tried 3 of the lowest paths, and a lower one may exist. Moves between sites and conformers are taken to be faster than the step. One calculator jumped between all these structures, which is the likely cause of any warning on its trajectory's energy.", "known_errors": ["Against 15 barriers of small molecules on Ru, Rh, Ir and NiAl, derived from measurements (three are those of functionals that match molecular beams, one of them RPBE), the mean absolute error was 0.41 eV (46% of the mean size) in rev-vdW-DF2, 0.50 (55%) in r²SCAN+rVV10, 0.35 (39%) in optB88-vdW and 0.16 (18%) in RPBE. On average rev-vdW-DF2 put the 7 from the gas 0.56 eV (77%) too low, the 5 splittings on the surface 0.29 eV (31%) too low and the 3 recombinations 0.28 eV (22%) too high. In rev-vdW-DF2, 29 differences between them of over 0.2 eV (0.87 on average) were 58% off, and 86% had the right sign. So rev-vdW-DF2 missed our pass mark (0.2 eV and 25%, with differences under 50% off and 85% right in sign). RPBE met it. Trends between faces are barely tested. No measured case had a halogen, a precursor or a large ligand, or was on Mo or a silicide.", "A random 162 steps were searched again on PET-MAD alone, about three times as hard and from another seed. In rev-vdW-DF2 its top was over 0.1 eV lower (about 14% of a typical barrier) in 24, and that much higher in 11. Only 10 of the lower ones were converged saddles that lead to the products, and those were at most 0.5 eV lower.", "As a test of the program alone, VASP made r²SCAN+rVV10 single points on the same structures for 1099 steps of smaller fragments without spin. Its barriers differed from our DFT code's by a mean 0.004 eV (0.6% of their mean size), and by at most 0.03."], "outcome": "The top is a saddle that was converged on DFT's forces, with a negative curvature along its mode. DFT relaxations from its two sides gave the structures before and after it. Those could stop at 0.05 eV/Å, so either may be a shelf and no true minimum.", "top_above_the_reactants_eV": {"rev-vdW-DF2": 0.25, "r²SCAN+rVV10": 0.38, "optB88-vdW": 0.28, "RPBE": 0.32, "range": "0.13 eV, 42% of their mean size (0.13 eV without RPBE)"}, "reaction_energy_eV": {"rev-vdW-DF2": -0.67, "r²SCAN+rVV10": -0.68, "optB88-vdW": -0.56, "RPBE": -0.45, "range": "0.23 eV, 39% of their mean size (0.12 eV without RPBE)", "signs": "agree"}, "rates": {"about": "By transition-state theory, at kT/h over the highest in free energy of the top and the two sides, with no tunnelling, diffusion or count of equivalent paths. Where two fragments meet, a constant is per site, and is to be multiplied by both coverages. The adsorbate's atoms vibrate harmonically on a rigid slab, with imaginary modes and those under 50 cm⁻¹ raised to that, which understates the entropy of what is loosely bound.", "°C": [200, 300, 400], "forward": {"rev-vdW-DF2_zero_point_change_to_the_top_eV": -0.03, "rev-vdW-DF2_prefactor_over_the_top_at_300_°C_per_s": "2.8e+12", "log10_rate_constant_per_s": {"rev-vdW-DF2": [10.1, 10.6, 10.9], "r²SCAN+rVV10": [8.7, 9.4, 9.9], "optB88-vdW": [9.7, 10.2, 10.6], "RPBE": [9.4, 9.9, 10.3], "range": [1.4, 1.2, 1.0], "range_without_RPBE": [1.4, 1.2, 1.0]}}, "backward": {"rev-vdW-DF2_zero_point_change_to_the_top_eV": -0.01, "rev-vdW-DF2_prefactor_over_the_top_at_300_°C_per_s": "8.2e+12", "log10_rate_constant_per_s": {"rev-vdW-DF2": [3.2, 4.9, 6.2], "r²SCAN+rVV10": [1.7, 3.7, 5.1], "optB88-vdW": [4.1, 5.6, 6.7], "RPBE": [4.9, 6.3, 7.3], "range": [3.2, 2.6, 2.2], "range_without_RPBE": [2.4, 1.9, 1.6]}}}, "in_rev-vdW-DF2": {"apart": {"SiHCl*": "Si to 2 Si", "Cl*": "Cl to 1 Si and 1 Ti", "SiH*": "Si to 4 Si and 2 Ti"}, "along_the_path": {"before": {"eV_against_the_top_on_the_structures_mesh": -0.15, "parting_Si1–Cl3_Å": 2.11, "bonded": "Si to 2 Si and 1 Ti"}, "top": {"eV_against_the_top_on_the_structures_mesh": 0.0, "parting_Si1–Cl3_Å": 2.5, "bonded": "Si to 2 Si and 1 Ti; Cl to 1 Si"}, "after": {"eV_against_the_top_on_the_structures_mesh": -0.22, "parting_Si1–Cl3_Å": 3.65, "bonded": "Si to 2 Si and 1 Ti; Cl to 1 Si"}}, "at_the_top": {"bonds_to_the_slab_Å": {"Si1–Si(s)": [2.37, 2.5], "Si1–Ti(s)": [2.54], "Cl3–Si(s)": [2.35]}, "own_bonds_Å": {"Si1–H2": 1.49, "Si1–Cl3": 2.5}, "bader_charge_e": -0.46, "bader_charges_e": {"Si1": 0.79, "H2": -0.58, "Cl3": -0.66}, "work_function_eV": {"clean": 4.95, "with_it": 5.0}, "d_band_centre_of_the_bonded_atoms_when_clean_eV": 1.01, "largest_move_of_a_slab_atom_Å": 0.17, "wavenumbers_cm-1": "103i 76 94 206 230 293 434 632 2140", "structure_Å": "Si1 0.00 0.00 1.09; H2 0.71 -0.02 2.40; Cl3 -2.17 0.41 2.26; Ti(s) -0.68 0.33 -1.33; Si(s) 1.97 0.59 -0.32; Si(s) -0.46 -2.12 0.13; Si(s) -3.00 0.20 0.07"}}, "run_times": ["a search for a fragment's poses with the learned potential PET-MAD (93 atoms): 180 s on 16 vCPUs (AMD EPYC).", "a search for a step's saddles with the learned potential PET-MAD (93 atoms): 1,504 s on 16 vCPUs (Intel Xeon).", "rev-vdW-DF2 search for a saddle and its ends in our DFT code, with the learned potential PET-MAD choosing the steps (93 atoms): 774 s on 16 vCPUs (Intel Xeon).", "rev-vdW-DF2 relaxation of a slab in our DFT code (90 atoms): 52 s on 16 vCPUs (Intel Xeon).", "rev-vdW-DF2 single point on a slab in our DFT code, with a search for lower electronic states, 3 runs (90 to 93 atoms): 31 to 554 s each on 16 vCPUs (AMD EPYC, Intel Xeon).", "r²SCAN+rVV10 single point on a slab in our DFT code, with a search for lower electronic states, 2 runs (90 to 93 atoms): 111 to 119 s each on 16 vCPUs (AMD EPYC).", "optB88-vdW single point on a slab in our DFT code, with a search for lower electronic states, 2 runs (90 to 93 atoms): 33 to 43 s each on 16 vCPUs (AMD EPYC).", "RPBE single point on a slab in our DFT code, with a search for lower electronic states, 2 runs (90 to 93 atoms): 34 to 44 s each on 16 vCPUs (AMD EPYC).", "searches for saddles and their ends with a learned potential, and not DFT (93 atoms): 15 s on one shared H100.", "rev-vdW-DF2 force constants of an adsorbate by finite differences in our DFT code (93 atoms): 206 s on 16 vCPUs (AMD EPYC)."]}